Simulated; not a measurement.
{"subject": "A step of wet etching: the Ga–O bond of Ga(OH)₂(H₂O)–OGa(OH)₂(H₂O), attacked in water by HF₂⁻, with 3 further water molecules", "context": "The cluster is a free molecule that stands for one site of Ga₂O₃, with no lattice to hold it. A metal starts with at most four neighbours here, fewer than it has in many solids, and so may react far more easily than its film. Its levels include its uptake of water, which is taken to be fast, so they aren't like for like with a nonmetal's. It can take up only the case's own few waters, which it shares with any second metal, so it may still have too few. The etchant is met in buffered and dilute HF. Clusters and etchants are crossed systematically, so this needn't be a workable etch, and one step's rate isn't a film's etch rate.", "cluster_smiles": "[OH][Ga]([OH])(<-[OH2])[O:2][Ga:1]([OH])([OH])<-[OH2]", "etchant_smiles": "[F-:3].F", "numbered_atoms": "1 is the centre, 2 leaves it, and 3 or an atom like it attacks. Protons on N, O, S and halogens are free to move, so the names are of the starting forms.", "total_charge": -1, "method": {"search": "A learned potential (OrbMol-v2), with a correction for the solvent that we fitted to DFT, searched at random for the complexes, intermediates and saddles, with protons passing directly or by way of the other molecules. It kept only paths on which the named etchant breaks the named bond, though a water may bind the centre too, and which leave the cluster's other bonds whole. So an attack by another of the molecules, on another bond or on a capping group may be faster. It also left out structures with a further bridge to a metal, which can be much lower. Most of that search ran on a quicker network that we taught to copy the potential, which then refined the lowest. A second search tried more of the waters on each metal, and other ways of sharing them and their protons, at the minima and saddles of the likelier paths, and a third did so again at those that then seemed to decide the barrier. DFT converged those that seemed clearly lower, and ωB97M-V chose among them. B3LYP-D4 binds each of a metal's ligands about 10 kJ/mol more weakly than ωB97M-V. That, and its liking for H₃O⁺, were then allowed for in choosing those forms, the paths and the side wells. All structures are closed shells, so no path by way of radicals, or of the solid's own electrons and holes, was searched.", "structures_and_vibrations": "B3LYP-D4 in PySCF, in a C-PCM continuum of water with SMD's radii (but at least 2 Å for metals), then converged the lowest candidates, followed each saddle downhill to both its ends by relaxations in short steps, and gave the vibrations, by differences of its forces. Its basis is def2-SVP on H to F, and def2-TZVP on heavier atoms without the main groups' f functions, with diffuse functions on N, chalcogens and halogens. Every structure, vibration and energy here is from DFT or beyond. ", "energies": "Final energies are single points by PySCF, in the def2-TZVPD basis with density fitting, in SMD's continuum of water at 25 °C, with SMD18's radii for Br and I and at least 2 Å for each metal. Elements past Kr have def2's scalar-relativistic core potentials, and there is no other relativity, no spin–orbit coupling and no counterpoise correction. The second continuum is C-PCM, with 1.2 times the van der Waals radii (1.32 Å for H, and at least 2.4 Å for metals) and no surface tensions. The values in a vacuum are on the same structures. There most ions with two or more negative charges don't bind their last electrons, which only the basis holds in. CCSD(T) is a composite estimate of its basis limit in a vacuum, with ωB97M-V's solvation energy added: Hartree–Fock in quadruple zeta, MP2's correlation extrapolated from triple and quadruple zeta (both by PySCF), and Psi4's DLPNO-CCSD(T) less its local MP2 in triple zeta, with its normal cut-offs, but for a tight one on pairs and looser ones on triples. The bases are jun-cc-pV(n+d)Z for H, B to F and Al to Cl, cc-pwCVnZ for the d block, and aug-cc-pwCVnZ less its highest diffuse shell for the heavier p block, with core potentials from Cu on. The d block's outer cores and the heavier p block's d shells are correlated, and other cores are frozen. On 14 small reactions of ours, the local approximation was 0.014 eV (0.6% of their mean size) from canonical CCSD(T) on average, and at most 0.04 eV (3%), and bound every complex a little too weakly.", "charges_and_bond_orders": "Charges, Wiberg's bond orders (both in intrinsic atomic orbitals) and frontier levels are ωB97M-V's in SMD. Atoms are numbered by their lines in that point's own structure, and angles are in degrees.", "free_energies": "A free energy adds to each method's energy the zero-point and thermal terms of a rigid rotor and harmonic oscillator, with Grimme's free-rotor entropy for soft modes, at 1 mol/L. Each state is the lowest arrangement that was found for it, with no symmetry number or entropy of conformers, so values are for one bond. Changes of conformer and of hydrogen bonds, the moves of protons away from an intermediate's centre or within the reactants' and products' complexes, and a metal's uptake of water are all taken to be fast.", "barriers_and_rates": "The barrier is the largest rise in free energy along the path, from the separate reactants, their complex, or any intermediate that is reached before that rise's top. B3LYP-D4, with estimated thermal terms, judges which minima off the path are so reached. But where such a minimum seemed deep enough to raise the barrier, and its way in lay within about 30 kJ/mol of that top, ωB97M-V at 25 °C settles it for all methods. Every method's barrier is along the path that is lowest by ωB97M-V, which needn't be its own lowest. Rates are Eyring's, with no tunnelling or recrossing. The continuum is that of pure water at 25 °C at every temperature, which is a rough stand-in for a hot or concentrated bath, and its own entropy is counted in the energy. Bringing molecules together costs a gas's entropy here, so a barrier from the separate reactants probably grows too fast with temperature, by roughly 15 kJ/mol in 100 K, and these rates give no reliable activation energy."}, "known_errors": "These calculations missed their check against measurements, in every method. On 31 measured rates of molecules in water, ωB97M-V's barriers are 13 kJ/mol (17%) off on average, which is over a hundredfold in rate. It orders 49 of 53 clearly different pairs of molecules' rates rightly, but its differences are about as far off as the measured ones are large. Against 19 etch rates of Si, Ge and their compounds, each taken as one site's barrier, it's 27 kJ/mol (30%) off, and orders only 16 of 21 clear pairs rightly, so it doesn't predict selectivities. Its 22 activation energies are 30 kJ/mol (51%) too low on average. No molecule tested an oxidation, fluoride's attack on Si, or any bond of Si or Ge but Si–O, and nothing tested HfO₂, ZrO₂, a low-k film or any III–V compound but AlN. For metals, ωB97M-V's barriers are 15 kJ/mol (29%) too low on average for eight exchanges on dissolved Al and Ga. Against nine etch rates of metals' oxides they are 44 (54%) too low, and order only 8 of 14 clear pairs rightly. In our own tests, three new searches in place of the one, with an earlier and less thorough way of following them up, moved 102 barriers by 4 kJ/mol (6%) on average, 13 of them by over 10, and by at most 26. Converging and vibrating the structures again in a triple-zeta basis on every atom moved 21 smaller cases' barriers by 1.2 kJ/mol (1.4%) on average, and by at most 4. The forces leave out the grid's response. Adding it, on a finer grid, moved 34 structures' free energies by 0.3 kJ/mol on average (0.4% of a typical barrier), and by at most 3.", "separate_reactants": {"about": "The zero of every level is the cluster alone at 1 mol/L, and the etchant together with its waters at 1 mol/L, each in the continuum. The cluster's form has OH(Ga) and OH(Ga)(Ga) in place of the named form's O(Ga)(Ga) and OH₂(Ga), since none was found that is clearly lower by ωB97M-V. Its metal has taken up no more water there, so the other levels include any that it then binds. The etchant's waters are arranged as in a further search, for forms with fewer hydrogen bonds, whose softer vibrations lower the free energy. ", "cluster": {"centre": "Ga6", "centre's_charge": 1.41, "centre's_neighbours": [{"atoms": "Ga6–O5", "group": "OH(Ga), which leaves", "length_ang": 1.939, "bond_order": 0.45, "charge": -0.82, "hydrogen_bonds_accepted": 0}, {"atoms": "Ga6–O7", "group": "OH", "length_ang": 1.832, "bond_order": 0.71, "charge": -0.93, "hydrogen_bonds_accepted": 0, "angle_from_the_leaving_atom": 109}, {"atoms": "Ga6–O8", "group": "OH", "length_ang": 1.834, "bond_order": 0.71, "charge": -0.94, "hydrogen_bonds_accepted": 0, "angle_from_the_leaving_atom": 111}, {"atoms": "Ga6–O9", "group": "OH", "length_ang": 1.877, "bond_order": 0.58, "charge": -0.85, "hydrogen_bonds_accepted": 1, "angle_from_the_leaving_atom": 97}], "highest_filled_eV": -10.924, "lowest_empty_eV": 0.273}, "etchant_with_its_waters": {"molecules": "HF₂⁻ + 3 H₂O", "highest_filled_eV": -11.33, "imaginary_modes_counted_as_real_per_cm": ["52i"]}}, "mechanism": "binding first: the metal takes a new group, beside its waters or in place of one, and the bond breaks afterwards", "lowest_path_found": [{"point": "the reactants' complex", "molecules": "Ga₂H₁₀O₈ + HF₂⁻ + 2 H₂O", "free_energy_at_25_C_kJ_per_mol": {"ωB97M-V": 5.9, "PBE0-D3(BJ)": 7.8, "r²SCAN-D4": -9.0, "LC-ωPBE-D3(BJ)": 16.8, "ωB97M-V in C-PCM": -7.9}, "energy_without_thermal_terms_by_ωB97M-V_kJ_per_mol": -95.7, "centre": "Ga6", "centre's_charge": 1.36, "centre's_neighbours": [{"atoms": "Ga6–O5", "group": "OH(Ga), which leaves", "length_ang": 1.939, "bond_order": 0.45, "charge": -0.82, "hydrogen_bonds_accepted": 0}, {"atoms": "Ga6–O7", "group": "OH", "length_ang": 1.856, "bond_order": 0.63, "charge": -0.91, "hydrogen_bonds_accepted": 1, "angle_from_the_leaving_atom": 103}, {"atoms": "Ga6–O8", "group": "OH", "length_ang": 1.833, "bond_order": 0.72, "charge": -0.95, "hydrogen_bonds_accepted": 0, "angle_from_the_leaving_atom": 106}, {"atoms": "Ga6–O9", "group": "OH", "length_ang": 1.852, "bond_order": 0.66, "charge": -0.89, "hydrogen_bonds_accepted": 1, "angle_from_the_leaving_atom": 107}]}, {"point": "saddle 1", "what": "Between the two ends of its descents, Ga6–F10 forms.", "unstable_mode_per_cm": "75i", "that_mode_mostly_changes": ["Ga6–F10"], "free_energy_at_25_C_kJ_per_mol": {"ωB97M-V": 14.3, "PBE0-D3(BJ)": 18.4, "r²SCAN-D4": -1.9, "LC-ωPBE-D3(BJ)": 26.2, "ωB97M-V in C-PCM": -4.5}, "energy_without_thermal_terms_by_ωB97M-V_kJ_per_mol": -85.0, "centre": "Ga6", "centre's_charge": 1.34, "centre's_neighbours": [{"atoms": "Ga6–O5", "group": "OH(Ga), which leaves", "length_ang": 1.925, "bond_order": 0.46, "charge": -0.82, "hydrogen_bonds_accepted": 0}, {"atoms": "Ga6–O7", "group": "OH", "length_ang": 1.895, "bond_order": 0.56, "charge": -0.88, "hydrogen_bonds_accepted": 1, "angle_from_the_leaving_atom": 98}, {"atoms": "Ga6–O8", "group": "OH", "length_ang": 1.853, "bond_order": 0.64, "charge": -0.9, "hydrogen_bonds_accepted": 1, "angle_from_the_leaving_atom": 114}, {"atoms": "Ga6–O9", "group": "OH", "length_ang": 1.846, "bond_order": 0.69, "charge": -0.94, "hydrogen_bonds_accepted": 0, "angle_from_the_leaving_atom": 111}, {"atoms": "Ga6–F10", "group": "F", "length_ang": 2.522, "bond_order": 0.15, "charge": -0.6, "hydrogen_bonds_accepted": 1, "angle_from_the_leaving_atom": 71}]}, {"point": "intermediate 1", "what": "an intermediate with the bond whole, and a new group other than water on the metal", "molecules": "Ga₂H₉O₇F + F⁻ + 3 H₂O", "free_energy_at_25_C_kJ_per_mol": {"ωB97M-V": -11.3, "PBE0-D3(BJ)": -8.9, "r²SCAN-D4": -24.5, "LC-ωPBE-D3(BJ)": -2.4, "ωB97M-V in C-PCM": -28.2}, "energy_without_thermal_terms_by_ωB97M-V_kJ_per_mol": -108.8, "centre": "Ga6", "centre's_charge": 1.37, "centre's_neighbours": [{"atoms": "Ga6–O5", "group": "OH(Ga), which leaves", "length_ang": 1.909, "bond_order": 0.49, "charge": -0.84, "hydrogen_bonds_accepted": 0}, {"atoms": "Ga6–O7", "group": "OH₂", "length_ang": 2.007, "bond_order": 0.41, "charge": -0.75, "hydrogen_bonds_accepted": 0, "angle_from_the_leaving_atom": 92}, {"atoms": "Ga6–O8", "group": "OH", "length_ang": 1.841, "bond_order": 0.7, "charge": -0.94, "hydrogen_bonds_accepted": 0, "angle_from_the_leaving_atom": 121}, {"atoms": "Ga6–F11", "group": "F", "length_ang": 1.855, "bond_order": 0.51, "charge": -0.62, "hydrogen_bonds_accepted": 1, "angle_from_the_leaving_atom": 117}, {"atoms": "Ga6–O12", "group": "OH₂", "length_ang": 2.092, "bond_order": 0.34, "charge": -0.71, "hydrogen_bonds_accepted": 0, "angle_from_the_leaving_atom": 85}]}, {"point": "saddle 2", "what": "Between the two ends of its descents, Ga6–F11 forms and H18 moves from F11 to O4.", "unstable_mode_per_cm": "118i", "that_mode_mostly_changes": ["O4–H18", "F11–H18", "Ga6–F11"], "free_energy_at_25_C_kJ_per_mol": {"ωB97M-V": -2.9, "PBE0-D3(BJ)": -3.0, "r²SCAN-D4": -18.0, "LC-ωPBE-D3(BJ)": 8.1, "ωB97M-V in C-PCM": -23.3}, "energy_without_thermal_terms_by_ωB97M-V_kJ_per_mol": -98.2, "centre": "Ga6", "centre's_charge": 1.39, "centre's_neighbours": [{"atoms": "Ga6–O5", "group": "OH(Ga), which leaves", "length_ang": 1.903, "bond_order": 0.49, "charge": -0.83, "hydrogen_bonds_accepted": 0}, {"atoms": "Ga6–O7", "group": "OH", "length_ang": 1.845, "bond_order": 0.65, "charge": -0.9, "hydrogen_bonds_accepted": 1, "angle_from_the_leaving_atom": 116}, {"atoms": "Ga6–O8", "group": "OH", "length_ang": 1.835, "bond_order": 0.7, "charge": -0.94, "hydrogen_bonds_accepted": 0, "angle_from_the_leaving_atom": 111}, {"atoms": "Ga6–F10", "group": "F", "length_ang": 1.856, "bond_order": 0.51, "charge": -0.62, "hydrogen_bonds_accepted": 1, "angle_from_the_leaving_atom": 99}, {"atoms": "Ga6–F11", "group": "F", "length_ang": 2.76, "bond_order": 0.1, "charge": -0.63, "hydrogen_bonds_accepted": 1, "angle_from_the_leaving_atom": 83}], "other_changing_bonds": [{"atoms": "O4–H18", "length_ang": 1.197, "bond_order": 0.43}, {"atoms": "F11–H18", "length_ang": 1.158, "bond_order": 0.39}]}, {"point": "intermediate 2", "what": "an intermediate with the bond whole, and a new group other than water on the metal", "molecules": "Ga₂H₇O₆F₂⁻ + 4 H₂O", "free_energy_at_25_C_kJ_per_mol": {"ωB97M-V": -28.0, "PBE0-D3(BJ)": -23.1, "r²SCAN-D4": -41.0, "LC-ωPBE-D3(BJ)": -12.9, "ωB97M-V in C-PCM": -53.3}, "energy_without_thermal_terms_by_ωB97M-V_kJ_per_mol": -139.7, "centre": "Ga6", "centre's_charge": 1.39, "centre's_neighbours": [{"atoms": "Ga6–O5", "group": "OH(Ga), which leaves", "length_ang": 1.93, "bond_order": 0.48, "charge": -0.83, "hydrogen_bonds_accepted": 0}, {"atoms": "Ga6–O7", "group": "OH", "length_ang": 1.868, "bond_order": 0.61, "charge": -0.9, "hydrogen_bonds_accepted": 1, "angle_from_the_leaving_atom": 121}, {"atoms": "Ga6–O8", "group": "OH₂", "length_ang": 2.09, "bond_order": 0.34, "charge": -0.73, "hydrogen_bonds_accepted": 0, "angle_from_the_leaving_atom": 88}, {"atoms": "Ga6–F10", "group": "F", "length_ang": 1.837, "bond_order": 0.55, "charge": -0.65, "hydrogen_bonds_accepted": 0, "angle_from_the_leaving_atom": 115}, {"atoms": "Ga6–F11", "group": "F", "length_ang": 1.907, "bond_order": 0.46, "charge": -0.65, "hydrogen_bonds_accepted": 1, "angle_from_the_leaving_atom": 91}]}, {"point": "saddle 3", "what": "Between the two ends of its descents, Ga6–O5 breaks.", "unstable_mode_per_cm": "86i", "that_mode_mostly_changes": ["O5–Ga6"], "free_energy_at_25_C_kJ_per_mol": {"ωB97M-V": -7.4, "PBE0-D3(BJ)": -7.8, "r²SCAN-D4": -19.0, "LC-ωPBE-D3(BJ)": 2.5, "ωB97M-V in C-PCM": -34.1}, "energy_without_thermal_terms_by_ωB97M-V_kJ_per_mol": -102.6, "centre": "Ga6", "centre's_charge": 1.41, "centre's_neighbours": [{"atoms": "Ga6–O5", "group": "OH(Ga), which leaves", "length_ang": 2.704, "bond_order": 0.12, "charge": -0.87, "hydrogen_bonds_accepted": 0}, {"atoms": "Ga6–O7", "group": "OH", "length_ang": 1.845, "bond_order": 0.65, "charge": -0.9, "hydrogen_bonds_accepted": 1, "angle_from_the_leaving_atom": 71}, {"atoms": "Ga6–O8", "group": "OH", "length_ang": 1.859, "bond_order": 0.6, "charge": -0.87, "hydrogen_bonds_accepted": 1, "angle_from_the_leaving_atom": 85}, {"atoms": "Ga6–F10", "group": "F", "length_ang": 1.84, "bond_order": 0.53, "charge": -0.62, "hydrogen_bonds_accepted": 1, "angle_from_the_leaving_atom": 78}, {"atoms": "Ga6–F11", "group": "F", "length_ang": 1.846, "bond_order": 0.54, "charge": -0.66, "hydrogen_bonds_accepted": 0, "angle_from_the_leaving_atom": 170}]}, {"point": "the products' complex", "molecules": "GaH₄O₃F₂⁻ + GaH₅O₄ + 3 H₂O", "free_energy_at_25_C_kJ_per_mol": {"ωB97M-V": -12.6, "PBE0-D3(BJ)": -11.1, "r²SCAN-D4": -28.5, "LC-ωPBE-D3(BJ)": -0.4, "ωB97M-V in C-PCM": -32.9}, "energy_without_thermal_terms_by_ωB97M-V_kJ_per_mol": -117.9, "centre": "Ga6", "centre's_charge": 1.37, "centre's_neighbours": [{"atoms": "Ga6–O5", "group": "OH(Ga), which leaves", "length_ang": 3.718, "bond_order": 0, "charge": -0.91, "hydrogen_bonds_accepted": 1}, {"atoms": "Ga6–O7", "group": "OH", "length_ang": 1.871, "bond_order": 0.61, "charge": -0.91, "hydrogen_bonds_accepted": 1}, {"atoms": "Ga6–O8", "group": "OH₂", "length_ang": 2.111, "bond_order": 0.32, "charge": -0.72, "hydrogen_bonds_accepted": 0}, {"atoms": "Ga6–F10", "group": "F", "length_ang": 1.931, "bond_order": 0.44, "charge": -0.65, "hydrogen_bonds_accepted": 1}, {"atoms": "Ga6–F11", "group": "F", "length_ang": 1.848, "bond_order": 0.54, "charge": -0.66, "hydrogen_bonds_accepted": 0}, {"atoms": "Ga6–O14", "group": "OH", "length_ang": 1.879, "bond_order": 0.58, "charge": -0.87, "hydrogen_bonds_accepted": 1}]}], "barrier": {"at_25_C_kJ_per_mol": {"ωB97M-V": 20.6, "PBE0-D3(BJ)": 18.4, "r²SCAN-D4": 22.0, "LC-ωPBE-D3(BJ)": 26.2, "ωB97M-V in C-PCM": 20.3}, "range_over_the_methods_kJ_per_mol": 7.8, "that_range_as_percent_of_ωB97M-V's_barrier": 38, "by_ωB97M-V_it_runs": "from intermediate 2 to saddle 3", "its_parts_by_ωB97M-V_kJ_per_mol": {"energy_in_a_vacuum": 48.5, "the_continuum": -11.4, "zero_point_energy": -11.2, "thermal_enthalpy": 2.6, "minus_T_times_entropy": -7.9}, "the_same_rise_by_the_structures'_B3LYP-D4_kJ_per_mol": 17.4}, "rates": [{"celsius": 25, "barrier_by_ωB97M-V_kJ_per_mol": 20.6, "log10_of_the_rate_per_second_with_1_mol_per_L_of_etchant": {"ωB97M-V": 9.2, "PBE0-D3(BJ)": 9.6, "r²SCAN-D4": 8.9, "LC-ωPBE-D3(BJ)": 8.2, "ωB97M-V in C-PCM": 9.2}}, {"celsius": 80, "barrier_by_ωB97M-V_kJ_per_mol": 29.8, "log10_of_the_rate_per_second_with_1_mol_per_L_of_etchant": {"ωB97M-V": 8.5, "PBE0-D3(BJ)": 7.9, "r²SCAN-D4": 9.7, "LC-ωPBE-D3(BJ)": 6.7, "ωB97M-V in C-PCM": 9.9}}], "ways_into_side_wells": [{"from": "intermediate 2", "to": "an intermediate with the bond whole, and a new group other than water on the metal", "point": "saddle 4", "what": "Between the two ends of its descents, H23 moves from O5 to O13 and H26 moves from O13 to O12.", "unstable_mode_per_cm": "795i", "that_mode_mostly_changes": ["O13–H26", "O12–H26"], "free_energy_at_25_C_kJ_per_mol": {"ωB97M-V": 10.4, "PBE0-D3(BJ)": 4.7, "r²SCAN-D4": -18.5, "LC-ωPBE-D3(BJ)": 18.5, "ωB97M-V in C-PCM": -11.2}, "energy_without_thermal_terms_by_ωB97M-V_kJ_per_mol": -87.3, "centre": "Ga6", "centre's_charge": 1.36, "centre's_neighbours": [{"atoms": "Ga6–O5", "group": "O(Ga), which leaves", "length_ang": 1.851, "bond_order": 0.62, "charge": -0.96, "hydrogen_bonds_accepted": 1}, {"atoms": "Ga6–O7", "group": "OH", "length_ang": 1.868, "bond_order": 0.61, "charge": -0.9, "hydrogen_bonds_accepted": 1, "angle_from_the_leaving_atom": 122}, {"atoms": "Ga6–F10", "group": "F", "length_ang": 1.844, "bond_order": 0.55, "charge": -0.65, "hydrogen_bonds_accepted": 0, "angle_from_the_leaving_atom": 115}, {"atoms": "Ga6–F11", "group": "F", "length_ang": 1.915, "bond_order": 0.45, "charge": -0.64, "hydrogen_bonds_accepted": 1, "angle_from_the_leaving_atom": 97}, {"atoms": "Ga6–O14", "group": "OH₂", "length_ang": 2.241, "bond_order": 0.26, "charge": -0.73, "hydrogen_bonds_accepted": 0, "angle_from_the_leaving_atom": 89}], "other_changing_bonds": [{"atoms": "O5–H23", "length_ang": 1.387, "bond_order": 0.26}, {"atoms": "O12–H26", "length_ang": 1.194, "bond_order": 0.44}, {"atoms": "O13–H23", "length_ang": 1.085, "bond_order": 0.57}, {"atoms": "O13–H26", "length_ang": 1.229, "bond_order": 0.41}]}], "net_reaction": {"about": "That bond's reaction with the neutral reagent, between separate molecules in the continuum with no explicit water, each at 1 mol/L but for water, which is pure. The form of [OH][Ga]([OH])(<-[OH2])[O][Ga]([OH])([OH])<-[OH2] that is used has OH(Ga) and OH(Ga)(Ga) in place of the named form's O(Ga)(Ga) and OH₂(Ga), since none was found that is clearly lower by ωB97M-V. Against eight measured equilibria, ωB97M-V's net reactions are 28 kJ/mol (109%) too favourable for the four in which HF replaces a borate's OH, and 6 (47%) off on average for the rest. Against the NBS tables (Wagman et al., J. Phys. Chem. Ref. Data 11, Suppl. 2, 1982), ωB97M-V in SMD hydrates a lone HF 14 kJ/mol (43%) too weakly, and a water 4 kJ/mol (16%) too strongly, which by itself makes the side with HF too high.", "smiles": "F + [OH][Ga]([OH])(<-[OH2])[O][Ga]([OH])([OH])<-[OH2] >> [OH][Ga]([OH])(<-[OH2])[F] + [OH][Ga]([OH])([OH])<-[OH2]", "free_energy_at_25_C_kJ_per_mol": {"ωB97M-V": -4.4, "PBE0-D3(BJ)": 2.7, "r²SCAN-D4": 0.9, "LC-ωPBE-D3(BJ)": -1.1, "CCSD(T)": -4.4, "ωB97M-V in C-PCM": 6.8}, "energy_without_thermal_terms_by_ωB97M-V_kJ_per_mol": 10.5}, "other_saddles_or_held_points": {"about": "These are the structures' own B3LYP-D4 energies, with no thermal terms, above the reactants' complex. None is on the paths above.", "list": [{"between": ["the products' complex", "intermediate 1"], "is_a_saddle": true, "energy_kJ_per_mol": -5.6, "changing_bonds_ang": ["O–Ga 2.58"]}, {"between": ["an intermediate with the bond whole, and a new group other than water on the metal", "an intermediate with the bond whole, and a new group other than water on the metal"], "is_a_saddle": true, "energy_kJ_per_mol": 26.2, "changing_bonds_ang": ["O–H 1.28", "Ga–F 2.61", "F–H 1.09"]}, {"between": ["the reactants' complex", "an intermediate with the bond whole, and a new group other than water on the metal"], "is_a_saddle": true, "energy_kJ_per_mol": 34.6, "changing_bonds_ang": ["Ga–F 2.49"]}]}, "starts_in_the_search": 10083, "series": ["M(OH)₂(H₂O)–OM(OH)₂(H₂O), in which what changes is the element M", "Ga(OH)₂(H₂O) bound to a metal through O, in which what changes is the group that leaves", "Ga(OH)₂(H₂O)–OGa(OH)₂(H₂O) with each etchant"], "structures_ang": {"the separate cluster": ["O 1.829 2.489 -0.461", "Ga 1.471 0.730 -0.141", "O 2.714 -0.422 0.533", "O 0.746 0.030 -1.801", "O -0.100 0.501 0.913", "Ga -1.628 -0.670 0.683", "O -3.132 0.210 1.251", "O -1.444 -2.190 1.691", "O -1.469 -0.899 -1.173", "H 2.620 2.787 0.013", "H 3.601 -0.238 0.189", "H -0.212 -0.399 -1.641", "H 0.670 0.684 -2.516", "H -3.333 0.975 0.692", "H -0.655 -2.691 1.438", "H -0.054 0.915 1.790", "H -1.624 -1.813 -1.457"], "the reactants' complex": ["O -1.631 -1.308 1.313", "Ga 0.195 -1.266 0.960", "O 1.385 -2.613 1.372", "O -0.145 -2.062 -0.887", "O 0.872 0.320 0.096", "Ga 0.369 1.090 -1.611", "O -1.104 0.073 -2.100", "O 0.157 2.889 -1.324", "O 1.691 0.628 -2.824", "F -1.521 2.884 0.915", "F -0.484 2.104 2.795", "O 0.618 -0.223 2.763", "O 2.138 -1.991 -2.286", "O -2.900 0.696 -0.045", "H -2.473 -0.036 0.470", "H 1.827 -2.452 2.218", "H 0.715 -2.168 -1.388", "H -1.852 0.316 -1.507", "H -0.641 -1.370 -1.426", "H -0.425 3.008 -0.547", "H 1.283 0.959 0.697", "H 2.486 1.174 -2.732", "H -1.000 2.494 1.846", "H 0.366 -0.704 3.567", "H 0.166 0.670 2.811", "H 2.135 -2.498 -3.112", "H 2.045 -1.037 -2.559", "H -1.805 -1.086 2.239", "H -2.466 1.509 0.289"], "saddle 1": ["O -1.252 -2.099 -0.190", "Ga 0.451 -1.782 0.488", "O 1.528 -3.018 1.340", "O 1.302 -2.335 -1.324", "O 1.117 -0.003 0.198", "Ga 1.015 1.147 -1.343", "O 0.964 -0.200 -2.675", "O -0.618 1.997 -1.554", "O 2.599 2.055 -1.610", "F 1.052 2.581 0.731", "F -0.786 3.117 1.976", "O -2.539 0.254 -0.658", "O -0.332 -1.073 2.280", "O -2.120 0.785 1.980", "H -1.200 -2.599 -1.018", "H 1.440 -2.963 2.302", "H 2.254 -2.509 -1.253", "H 1.195 -1.538 -1.964", "H 0.112 -0.216 -3.137", "H -0.683 2.750 -0.948", "H 1.096 0.582 0.975", "H 3.019 1.734 -2.422", "H 0.113 2.867 1.365", "H -2.067 -0.613 -0.558", "H -1.862 0.875 -1.029", "H -0.730 -1.769 2.826", "H -1.037 -0.342 2.185", "H -2.361 0.656 1.026", "H -1.668 1.660 2.011"], "intermediate 1": ["O -3.133 -0.833 0.891", "Ga 0.489 -0.652 1.863", "O -0.443 0.566 2.922", "O 2.034 -1.221 2.677", "O 0.848 0.414 0.327", "Ga -0.310 1.632 -0.578", "O -0.284 0.537 -2.260", "O 0.327 3.196 -1.311", "O -0.757 -2.006 -1.516", "F 1.909 0.460 -3.365", "F -2.136 1.325 -0.455", "O -0.458 2.585 1.278", "O 2.724 -0.625 -1.212", "O -0.623 -1.983 1.192", "H -2.293 -1.317 1.057", "H -0.006 0.721 3.772", "H 2.392 -2.012 2.247", "H -2.836 -0.038 0.402", "H 0.631 0.525 -2.749", "H 0.473 3.096 -2.263", "H -1.660 -2.288 -1.728", "H -0.489 -0.412 -2.033", "H 1.536 -0.008 -0.274", "H -0.703 -2.041 -0.525", "H -0.501 1.894 2.019", "H -1.257 3.129 1.361", "H 2.613 -1.583 -1.303", "H -0.553 -2.823 1.670", "H 2.466 -0.239 -2.106"], "saddle 2": ["O -2.028 2.946 0.807", "Ga -1.479 1.249 0.394", "O -2.024 -0.139 1.487", "O -1.811 1.065 -1.451", "O 0.418 1.030 0.474", "Ga 1.756 0.832 -0.866", "O 1.312 -0.225 -2.311", "O 2.677 2.397 -1.127", "O 1.654 -2.293 1.283", "F 2.926 -0.266 0.066", "F -0.031 2.274 -2.398", "O -1.101 -1.463 -2.038", "O -1.055 -2.514 0.510", "O 0.488 -0.306 2.824", "H -1.937 3.132 1.753", "H -2.942 -0.063 1.788", "H -1.668 0.112 -1.718", "H -0.941 1.687 -1.989", "H 0.971 0.371 -2.998", "H 2.123 2.990 -1.658", "H 2.208 -1.636 0.801", "H 2.244 -3.020 1.530", "H 0.647 0.592 1.338", "H -0.175 -1.123 -2.136", "H -1.101 -1.907 -1.154", "H -0.107 -2.492 0.761", "H -1.442 -1.704 0.921", "H 0.891 -1.126 2.459", "H -0.471 -0.401 2.647"], "intermediate 2": ["O -0.366 -1.219 -1.684", "Ga 0.318 -1.604 -0.003", "O -0.900 -2.531 1.037", "O 2.018 -2.331 -0.112", "O 0.641 0.112 0.788", "Ga 0.664 1.832 -0.088", "O -0.817 2.442 -1.049", "O 1.321 0.862 -1.819", "O -2.596 0.433 -0.967", "F 2.289 2.689 -0.070", "F 0.071 2.676 1.516", "O -2.786 -0.615 1.603", "O -0.805 0.664 3.049", "O 3.567 -0.526 -1.356", "H -1.229 -0.766 -1.580", "H -0.488 -2.904 1.831", "H 2.209 0.424 -1.684", "H 2.020 -3.218 -0.503", "H -0.619 2.443 -1.998", "H 0.686 0.107 -1.984", "H -3.383 0.663 -1.481", "H -2.002 1.236 -0.996", "H 0.219 0.189 1.682", "H -2.169 -1.375 1.462", "H -2.806 -0.180 0.720", "H -1.608 0.308 2.594", "H -0.653 1.549 2.652", "H 3.075 -1.248 -0.875", "H 4.130 -0.110 -0.686"], "saddle 3": ["O 2.068 -1.808 -1.815", "Ga 1.431 -1.069 -0.249", "O 2.416 -1.386 1.283", "O 1.473 0.857 -0.372", "O -0.383 -1.408 -0.151", "Ga -2.072 0.343 -1.331", "O -2.491 0.218 0.462", "O -0.530 1.219 -1.888", "O 0.955 1.999 1.896", "F -2.292 -1.166 -2.361", "F -3.443 1.401 -1.971", "O -1.718 2.517 1.624", "O 1.302 -0.249 3.443", "O 0.005 -2.091 -3.639", "H 2.949 -1.492 -2.062", "H 2.649 -2.322 1.383", "H 1.295 1.325 0.519", "H 0.694 1.116 -0.992", "H -1.858 -0.444 0.794", "H -0.722 2.115 -2.202", "H -0.012 2.209 1.851", "H 1.029 1.245 2.531", "H -2.054 1.666 1.227", "H -2.201 2.621 2.456", "H -0.619 -2.252 -0.564", "H 1.699 -0.751 2.680", "H 0.458 -0.690 3.624", "H 0.754 -1.966 -3.011", "H -0.782 -1.755 -3.165"], "the products' complex": ["O 1.028 -1.352 -2.551", "Ga 1.315 -1.522 -0.721", "O 2.634 -2.653 -0.132", "O 1.825 0.288 -0.210", "O -0.269 -1.932 0.118", "Ga -1.732 1.196 -1.260", "O -2.269 -0.595 -1.188", "O -0.510 0.724 -2.916", "O 2.242 0.258 2.410", "F -2.872 1.724 0.208", "F -2.595 2.333 -2.433", "O -1.276 1.772 2.360", "O -0.244 -0.827 2.524", "O -0.165 1.832 -0.440", "H 1.856 -1.241 -3.044", "H 3.490 -2.454 -0.539", "H 2.060 0.340 0.765", "H 1.353 -0.139 2.597", "H -3.019 -0.669 -0.579", "H -1.035 0.570 -3.716", "H 0.086 -0.088 -2.809", "H 2.221 1.137 2.818", "H -0.969 0.844 2.449", "H -1.977 1.737 1.670", "H -1.020 -1.490 -0.355", "H -0.287 -1.291 1.632", "H -0.535 -1.473 3.184", "H 1.020 0.939 -0.339", "H -0.356 2.034 0.494"], "saddle 4": ["O -1.667 -1.299 0.049", "Ga 0.098 -1.778 -0.418", "O 0.534 -3.464 0.213", "O 0.312 -1.772 -2.278", "O 1.158 -0.422 0.262", "Ga 1.520 1.174 -0.603", "O 0.321 1.941 -1.812", "O -1.628 2.337 1.332", "O -2.191 1.173 -1.112", "F 3.274 1.738 -0.525", "F 0.984 2.342 0.817", "O -1.623 -0.092 2.365", "O 0.754 -0.378 2.694", "O 2.238 0.010 -2.379", "H -2.308 -2.008 -0.110", "H 0.308 -3.557 1.151", "H -1.955 2.028 0.451", "H 0.435 -2.662 -2.639", "H -1.288 1.436 -1.434", "H -0.652 2.410 1.191", "H 3.091 -0.409 -2.184", "H -2.067 0.261 -0.759", "H 1.009 -0.357 1.640", "H -1.734 -0.618 1.505", "H -1.695 0.869 2.064", "H -0.462 -0.222 2.608", "H 1.138 0.414 3.101", "H 0.516 1.647 -2.713", "H 1.580 -0.744 -2.475"]}, "run_times": ["search by a learned potential (OrbMol-v2) plus a model of solvation (29 atoms): 700 s on 32 vCPUs (Intel Xeon).", "convergence of saddles, with the descents to their ends, by B3LYP-D4 in C-PCM water, in PySCF, 9 runs (29 atoms): 645 to 1,119 s each on 16 vCPUs (AMD EPYC, Intel Xeon).", "relaxation of the lowest candidates by B3LYP-D4 in C-PCM water, in PySCF, 8 runs (29 atoms): 139 to 593 s each on 16 vCPUs (AMD EPYC, Intel Xeon).", "search by a learned potential (OrbMol-v2) plus a model of solvation, 7 runs (12 to 29 atoms): 89 to 2,576 s each on 16 vCPUs (AMD EPYC).", "vibrations by B3LYP-D4 in C-PCM water, in PySCF, 13 runs (29 atoms): 839 to 1,481 s each on 32 vCPUs (AMD EPYC, Intel Xeon).", "def2-TZVPD single points in PySCF, in four functionals in SMD water, and in ωB97M-V also in C-PCM and a vacuum, 17 runs (29 atoms): 797 to 1,330 s each on 8 vCPUs (AMD EPYC, Intel Xeon).", "relaxation of the lowest candidates by B3LYP-D4 in C-PCM water, in PySCF, 2 runs (17 atoms): 190 to 328 s each on 8 vCPUs (Intel Xeon).", "vibrations by B3LYP-D4 in C-PCM water, in PySCF, 2 runs (17 atoms): 333 to 353 s each on 16 vCPUs (AMD EPYC, Intel Xeon).", "def2-TZVPD single points in PySCF, in four functionals in SMD water, and in ωB97M-V also in C-PCM and a vacuum, 7 runs (2 to 17 atoms): 11 to 477 s each on 4 vCPUs (AMD EPYC, Intel Xeon).", "relaxation of the lowest candidates by B3LYP-D4 in C-PCM water, in PySCF, 7 runs (2 to 12 atoms): 12 to 134 s each on 4 vCPUs (AMD EPYC, Intel Xeon).", "vibrations by B3LYP-D4 in C-PCM water, in PySCF, 6 runs (2 to 12 atoms): 7 to 189 s each on 4 vCPUs (AMD EPYC, Intel Xeon).", "search by a learned potential (OrbMol-v2) plus a model of solvation, 3 runs (2 to 10 atoms): 11 to 220 s each on 4 vCPUs (AMD EPYC)."]}